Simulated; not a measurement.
{"formula": "Tl3Cr2HfSe6", "space_group": "C2/m", "property": "orbital make-up of the electronic states", "method": {"name": "r²SCAN, with Löwdin's projections of the states", "program": "our DFT code", "known_error": "In our tests on 61 crystals, our DFT code and VASP agreed within 0.05 eV on a centre and 1 point on a share nine times in ten, but another choice of orbitals often changes a share by 10 to 60% of itself, and typically moves a centre by 0.1 eV, or by 0.3 for an early metal's d and 0.7 for a metal's p."}, "notes": ["Our DFT code projects the states on free atoms' orbitals, made orthogonal by Löwdin's method, and our own script averages over energy, so counts and shares are approximate.", "A shell's centre is the mean energy of the middle 80% of its filled states, over all its element's atoms, and its marks are the means around their 10% and 90% points. Its count includes its share of the bonds, so a formally empty shell has one too.", "Energies are from the Fermi level, and states are counted down to −17 eV. A shell may have gaps between its marks, so its centre is a mean and needn't be a level. Weight in a distant band can pull a mark far out, and the centre too.", "Densities of states are of both spins, and are converged to about 5%, except beside narrow peaks and in dips. Those at the Fermi level are averaged over about 0.1 eV, so beside a steep edge they take in its tail.", "The rest of the states lies in shells that aren't named, such as most elements' outer s, or in no orbital, as between the atoms. Most metals' empty p shells aren't projected on, so their neighbours' counts and shares take in part of that weight.", "These states are calculated without spin–orbit coupling, which would split Hf 5d, Se 4p and Tl 6p.", "The remaining notes are on the crystal's structure and ground state.", "Without a U, r²SCAN can turn an insulating sulfide or selenide with moments into a metal, as r²SCAN did GaV₄S₈ in our tests, though most such metals had no gap in HSE06 either.", "r²SCAN can give a metal moments that are too large, or that the real one lacks, and can choose the wrong order.", "r²SCAN puts the magnetic metals Cr, Fe and Co too low in energy beside many of their compounds, so this crystal's energy above the hull may be too high."], "structure": {"cell": {"a": 6.528, "b": 11.309, "c": 8.348, "beta": 105.15}, "sites": [["Tl", "2a", 0, 0, 0], ["Tl", "4g", 0, 0.3339, 0], ["Cr", "4h", 0, 0.1664, 0.5], ["Hf", "2d", 0, 0.5, 0.5], ["Se", "4i", 0.2165, 0, 0.6802], ["Se", "8j", 0.232, 0.3279, 0.6806]], "relaxed_in": "r²SCAN", "starting_structure": "a calculated one from the Alexandria database"}, "values": {"filled_shells": {"Tl 6s": {"electrons_per_atom": 1.8, "centre_eV": -5.94, "lower_mark_eV": -7.7, "upper_mark_eV": -2.8}, "Tl 6p": {"electrons_per_atom": 1.0, "centre_eV": null, "lower_mark_eV": null, "upper_mark_eV": -0.5}, "Cr 3d": {"electrons_per_atom": 4.7, "centre_eV": -2.81, "lower_mark_eV": -4.9, "upper_mark_eV": -1.5}, "Hf 5d": {"electrons_per_atom": 2.6, "centre_eV": null, "lower_mark_eV": null, "upper_mark_eV": -2.3}, "Se 4p": {"electrons_per_atom": 4.6, "centre_eV": -3.53, "lower_mark_eV": -5.6, "upper_mark_eV": -1.8}}, "states_at_the_fermi_level_per_eV_per_atom": 0.2, "mean_states_per_eV_per_atom_in_ranges_from_the_fermi_level": {"−1.5 to 0 eV": 0.19, "−0.3 to 0 eV": 0.19, "0 to 0.3 eV": 0.27, "0 to 1.5 eV": 0.55}, "shares_at_the_fermi_level_percent": {"Tl 6p": 45, "Cr 3d": 27, "Se 4p": 11, "Hf 5d": 4, "Tl 6s": 3, "the rest": 10}, "states_at_the_fermi_level_per_eV_per_atom_of_its_element": {"Tl 6s": 0.025, "Tl 6p": 0.37, "Cr 3d": 0.32, "Hf 5d": 0.087, "Se 4p": 0.046}}, "ground_state": {"method": "r²SCAN", "program": "our DFT code", "energy_above_hull_meV_per_atom": 17, "magnetic_order": "ferromagnetic"}, "notes_on_the_results": {"notes": ["Part of Tl 6p lies far down, among the s bands, which pull its lower mark down to −13.6 eV, and can pull its centre too, which comes out at −5.18 eV, so neither is given as a value.", "Part of Hf 5d lies far down, among the s bands, which pull its lower mark down to −11.9 eV, and can pull its centre too, which comes out at −4.48 eV, so neither is given as a value.", "Within 1.5 eV of the Fermi level the density of states, per eV and atom and averaged over about 0.1 eV, is highest (0.86) at +1.35 eV. Within 1.5 eV of the Fermi level it is lowest (0.006) at −0.65 eV."]}, "run_times": {"this_property": ["Our DFT code, r²SCAN single point with density of states (12 atoms, 245 k-points, 1,152-point k-mesh for the density of states, spin-polarised): 2.1 min on 16 vCPUs (AMD EPYC)."]}}